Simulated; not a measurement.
{"formula": "CdZn7Se8", "space_group": "F-43m", "property": "surface energy and band edges", "of": {"face": "(1 1 0)", "terminations": ["Se, with Zn4Se2 at 0.09 Å beneath it as cut", "CdZn3Se4, with Se at 1.93 Å beneath it as cut"]}, "method": {"name": "r²SCAN on a slab, with HSE06 for the band edges that are marked so", "program": "dft", "known_error": "In our tests on ten faces, ionisation energies were on average 0.4 eV off in HSE06 and 0.8 in r²SCAN, and up to 1.1 and 1.7 too low (MgO), and seven faces' affinities 0.3 and 0.4 eV off on average, and up to 0.9 and 1.2; the surface energy is untested."}, "notes": ["The cut breaks 7.5 Zn–Se (2.45 to 2.48 Å) and 1.1 Cd–Se (2.60 Å) bonds per nm², for the two new faces together.", "The slab's two sides differ, so its energy and stress are their means, and any pair of numbers is in the order of the terminations.", "The slab is bare and stoichiometric. A learned potential (PET-OMat) chose its cut and starting positions, from which r²SCAN relaxed it, with its middle held. A reconstruction may have been missed.", "The remaining notes are on the crystal's structure and ground state.", "The gap in r²SCAN is typically 20 to 30% too narrow, by our tests."], "structure": {"cell": {"a": 11.452}, "sites": [["Cd", "4a", 0, 0, 0], ["Zn", "4b", 0.5, 0.5, 0.5], ["Zn", "24g", 0.0007, 0.25, 0.25], ["Se", "16e", 0.3749, 0.3749, 0.3749], ["Se", "16e", 0.8692, 0.8692, 0.8692]], "relaxed_in": "r²SCAN", "starting_structure": "an ordered model of a disordered alloy, made by putting other elements into a structure from the Materials Project or the Crystallography Open Database and relaxing it with the learned potential PET-OMat", "slab": {"atoms": 80, "thickness_A": 20.2, "surface_cell": {"a": 8.1, "b": 11.45, "gamma": 90.0}}}, "values": {"mean_surface_energy_J_per_m2": 0.4, "ionisation_energy_eV": [5.95, 5.9], "electron_affinity_eV": [4.27, 4.22], "ionisation_energy_hse06_eV": [6.29, 6.24], "electron_affinity_hse06_eV": [4.07, 4.02], "mean_tensile_surface_stress_averaged_over_directions_N_per_m": 0.3, "outer_atoms_move_out_from_slab_middle_A": [{"Se": 0.28}, {"Se": {"least": 0.07, "greatest": 0.21}, "Cd": -0.33, "Zn": -0.53}]}, "ground_state": {"method": "r²SCAN", "program": "dft", "energy_above_hull_meV_per_atom": 12, "magnetic_order": "none"}, "run_times": {"this_property": ["The learned potential PET-OMat, first guess at the structure, which DFT may not use (16 atoms): 12 s on 4 vCPUs (Intel Xeon).", "The learned potential PET-OMat, screening and relaxations of candidate slabs, 4 runs (at most 128 atoms): from 38 s (1 face) to 3.4 min (7 faces) on 16 vCPUs, summing to 8.9 min.", "r²SCAN single point, 17 runs: from 20 s (48 atoms, 9 k-points, cell with vacuum) to 7.7 min (96 atoms, 21 k-points, cell with vacuum) on 16 vCPUs, summing to 46 min.", "r²SCAN single point, 7 runs: from 12 s (16 atoms, 40 k-points) to 95 s (48 atoms, 6 k-points, cell with vacuum) on 4 vCPUs, summing to 4.1 min.", "r²SCAN relaxation in a fixed cell, 6 runs (4 k-points, cell with vacuum): from 12 s (32 atoms, 4 steps) to 2.3 min (96 atoms, 5 steps) on 16 vCPUs, summing to 5.9 min.", "r²SCAN single point with band energies, 3 runs (cell with vacuum): from 33 s (48 atoms, 9 k-points, bands at 11 k-points) to 4.5 min (96 atoms, 4 k-points, bands at 14 k-points) on 16 vCPUs (AMD EPYC), summing to 8.3 min.", "r²SCAN single point with band energies (16 atoms, 3×3×3 k-mesh, bands at 1 k-point): 8 s on 4 vCPUs (AMD EPYC).", "HSE06 single point (16 atoms, 3×3×3 k-mesh): 20 s on 16 vCPUs (AMD EPYC).", "HSE06 single point, 2 runs (4 k-points, cell with vacuum): 7.2 min (32 atoms) and 54 min (48 atoms) on 16 vCPUs (AMD EPYC).", "HSE06 single point (64 atoms, 2 k-points, cell with vacuum): 32 min on 32 vCPUs (Intel Xeon).", "Together these used 52 vCPU-hours.", "These runs were for 6 cuts of its faces together."]}}